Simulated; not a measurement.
{"formula": "Sr2PtCu3As4", "space_group": "P-4m2", "property": "plasma frequency and Fermi velocity", "method": {"name": "r²SCAN", "program": "The DFT code and BoltzTraP2 26.3.1", "known_error": "In our tests on 28 metals, its plasma frequencies missed the measured ones by 13% in the median and were mostly too high, most of all in the magnets Fe and FeSn, at 1.7 and 2.6 times the measured."}, "notes": ["BoltzTraP2 interpolated the bands from 1768 irreducible k-points. The sums over the Fermi surface are at 300 K, without spin–orbit coupling. The plasma frequency is Drude's, unscreened. All electrons are taken to have one mean free path λ, which isn't calculated. Correlations that make electrons heavier are left out."], "structure": {"cell": {"a": 4.376, "c": 9.904}, "sites": [["Sr", "2g", 0, 0.5, 0.2506], ["Pt", "1a", 0, 0, 0], ["Cu", "1b", 0.5, 0.5, 0], ["Cu", "2g", 0, 0.5, 0.6206], ["As", "1c", 0.5, 0.5, 0.5], ["As", "1d", 0, 0, 0.5], ["As", "2g", 0, 0.5, 0.8681]], "relaxed_in": "r²SCAN", "starting_structure": "a calculated one from the Alexandria database"}, "values": {"plasma_frequency_eV": 4.4, "rms_fermi_velocity_1e5_m_per_s": 5.91, "resistivity_times_mean_free_path_1e-16_ohm_m2": 16.9, "lowest_plasma_frequency_eV": 2.92, "highest_plasma_frequency_eV": 4.97, "resistivity_times_mean_free_path_along_best_axis_1e-16_ohm_m2": 13.8, "resistivity_times_mean_free_path_along_worst_axis_1e-16_ohm_m2": 31.1}, "ground_state": {"method": "r²SCAN", "program": "dft", "energy_above_hull_meV_per_atom": 110, "magnetic_order": "none"}, "notes_on_the_results": {"notes": ["The plasma frequency is 4.97 eV in the ab plane and 2.92 along c, with a root mean square of 4.40. On their own k-mesh, these sums have 0.40 states per eV and atom at the Fermi level.", "The resistivity times λ is 13.8 × 10⁻¹⁶ Ω m² in the ab plane and 31.1 along c, with a harmonic mean of 16.9."]}, "run_times": {"this_property": ["r²SCAN single point with band energies (10 atoms, 256 k-points, bands at 50 k-points): 34 s on 4 vCPUs (Intel Xeon).", "r²SCAN single point with band energies, 9 runs (10 atoms, 256 k-points): from 21 s (bands at 660 k-points) to 1.8 min (bands at 320 k-points) on 16 vCPUs, summing to 6.0 min.", "BoltzTraP2, band interpolation and Boltzmann transport, 5 runs (10 atoms, 6 bands): from 6 s (50 irreducible k-points) to 23 s (1,768 irreducible k-points) on 4 vCPUs (Intel Xeon), summing to 52 s.", "Together these used 1.7 vCPU-hours."]}}